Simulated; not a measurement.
{"formula": "MnNiSi2", "space_group": "P2_1", "property": "Bader charges", "method": {"name": "r²SCAN, with Bader's analysis of the density", "program": "our DFT code", "known_error": "In our tests on over 100 crystals, our DFT code's and VASP's mean charges of an element differed by 0.01 e in the median, and by about 0.3 e at most, in perchlorates, where our DFT code's match a calculation with all the electrons."}, "notes": ["Sites are numbered by element in the order of the structure's list, and are given only where an element's atoms differ by 0.05 e or more.", "A Bader charge is not an oxidation state: in a salt it's usually smaller, and in an alloy it also counts how the atoms share the space.", "Our own script averages the atoms' charges, and gives any maximum of the density on a bond between two like atoms of a non-metal or metalloid to those atoms.", "Electrons between the atoms, as in an electride, count as an atom's unless the density has a maximum there.", "The remaining notes are on the crystal's structure and ground state.", "A non-collinear magnetic order, of which none was calculated, may be lower.", "r²SCAN can give a metal moments that are too large, or that the real one lacks, and can choose the wrong order."], "structure": {"cell": {"a": 4.489, "b": 4.448, "c": 4.513, "beta": 90.17}, "sites": [["Mn", "2a", 0.1355, 0, 0.396], ["Ni", "2a", 0.3609, 0.2842, 0.9003], ["Si", "2a", 0.1543, 0.8025, 0.9073], ["Si", "2a", 0.3547, 0.4866, 0.4106]], "relaxed_in": "r²SCAN", "starting_structure": "a calculated one from the Materials Project"}, "values": {"mean_charges_e": {"Mn": 0.11, "Ni": -0.42, "Si": 0.15}, "charges_of_unlike_sites_e": {"Si1": 0.2, "Si2": 0.1}, "mean_basin_volumes_Å3": {"Mn": 10.5, "Ni": 11.2, "Si": 11.7}}, "ground_state": {"method": "r²SCAN", "program": "our DFT code", "energy_above_hull_meV_per_atom": 29, "magnetic_order": "antiferromagnetic"}, "run_times": {"this_property": ["Our DFT code, r²SCAN single point with Bader charges (16 atoms, 486 k-points, spin-polarised): 81 s on 16 vCPUs (AMD EPYC)."]}}